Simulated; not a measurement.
{"formula": "Mg2SnSiP4", "space_group": "I-4", "property": "vacancy", "of": {"defect": "P vacancy", "charge": 0}, "method": {"name": "r²SCAN supercell, relaxed in a fixed cell", "program": "dft", "known_error": "In 25 pure metals the vacancy's energy was 0.3 eV from the measured one on average and up to 1.1 eV off, and five vacancies other than O's in compounds with a gap were 0.2 to 1.1 eV too low; no alloy or metallic compound was checked, and of magnetic compounds only two oxides, whose O vacancies were 0.3 and 0.9 eV too high."}, "notes": ["It is in a supercell of 64 atoms that repeats every 11.6 Å.", "In the compound the chemical potential of P is at most its element's, and wherever it is lower, the vacancy costs less by as much.", "Only the neutral defect was calculated, though in a crystal with a gap a charged one may cost less.", "The values leave out spin–orbit coupling.", "The remaining notes are on the crystal's structure and ground state.", "The gap in r²SCAN is typically 20 to 30% too narrow, by our tests."], "values": {"formation_energy_with_its_atom_put_in_its_element_eV": 2.58, "the_same_with_no_atom_moved_eV": 3.0, "element_as": "black P (space group Cmce; measured enthalpies usually start from red P or else from white P, which lies higher)", "change_of_net_moment_muB": 1.0}, "structure": {"cell": {"a": 5.8, "c": 10.888}, "sites": [["Mg", "2a", 0, 0, 0], ["Mg", "2c", 0, 0.5, 0.25], ["Sn", "2b", 0, 0, 0.5], ["Si", "2d", 0, 0.5, 0.75], ["P", "8g", 0.2287, 0.273, 0.8661]], "relaxed_in": "r²SCAN", "starting_structure": "a calculated one from the Open Quantum Materials Database"}, "ground_state": {"method": "r²SCAN", "program": "dft", "energy_above_hull_meV_per_atom": 4, "magnetic_order": "none"}, "notes_on_the_results": {"notes": ["Relaxing moves the nearest atoms: 1 Si by 0.12 Å outwards; 1 Sn by 0.42 Å inwards; 2 Mg by between 0.09 Å inwards and 0.07 Å outwards. The only distance that shortens by 0.4 Å or more, to under 3.6 Å, is Mg–Sn, from 4.10 to 3.58 Å.", "The crystal's gap in r²SCAN is 1.97 eV, and the vacancy leaves 1.0 electrons in it, about 0.8 eV above the valence band, and 1.0 empty states in it, about 1.6 eV above the valence band.", "A learned potential (PET-OMat) gave DFT its first guess, and found no other low minimum by pushing the atoms around this vacancy. From the undistorted crystal, DFT reached the same energy."]}, "run_times": {"this_property": ["The learned potential PET-OMat, relaxations of a supercell with a vacancy (63 atoms, 1 defect position): 35 s on 16 vCPUs (AMD EPYC).", "r²SCAN relaxation in a fixed cell, 5 runs (9 k-points): from 23 s (64 atoms, 4 steps) to 92 s (63 atoms, spin-polarised, 6 steps) on 16 vCPUs (AMD EPYC), summing to 4.7 min.", "r²SCAN single point, 6 runs (63 atoms, spin-polarised): from 36 s (9 k-points) to 62 s (16 k-points) on 16 vCPUs (AMD EPYC), summing to 4.6 min.", "r²SCAN single point, 2 runs (8 atoms): 8 s (72 k-points) and 9 s (128 k-points) on 4 vCPUs (AMD EPYC).", "Together these used 2.6 vCPU-hours.", "Its runs, timed or not, include those on the perfect crystal, but not any shared ones behind its element's energy."]}}